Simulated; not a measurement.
{"material": "amorphous Al₅₁Si₄₉ oxynitride with 43% N", "nominal_atomic_percent": {"Al": 20.93, "N": 25.35, "O": 33.6, "Si": 20.11}, "how_its_cells_were_made": "The learned potential PET-MAD-S 1.6 cooled 6 melts of about 100 atoms (starting temperature 3900 to 4300 K) at 86 to 95 K/ps, with its pressure corrected to DFT's, to 45% of their starting temperature, and then to 300 K in a few ps. VASP, in r²SCAN+rVV10 without spin, then relaxed each glass's atoms and volume at 0 K. Springs kept the hot anions from pairing. So fast a quench leaves more disorder than a real glass has, and the composition may really crystallise or unmix.", "cell": "Number 6 of 6. One cell's values scatter about the glass's.", "atoms_in_the_cell": {"Al": 21, "N": 25, "O": 34, "Si": 20}, "structure": {"method": "A learned potential's quench, last relaxed in r²SCAN+rVV10 by our DFT code.", "cubic_cell_side_angstrom": 10.616, "positions_angstrom": {"Al": [[1.52, 2.44, 5.56], [1.28, 5.39, 4.43], [8.65, 0.52, 8.27], [5.66, 2.43, 6.44], [2.1, 9.01, 7.04], [5.07, 4.91, 8.1], [1.96, 6.29, 1.99], [7.39, 3.77, 8.98], [4.12, 7.56, 6.41], [1.97, 4.64, 7.47], [4.49, 2.69, 9.26], [0.45, 7.81, 4.85], [1.37, 0.51, 1.43], [0.74, 7.37, 9.48], [0.51, 3.64, 1.55], [3.74, 0.99, 3.44], [6.87, 6.75, 7.48], [10.37, 0.18, 6.4], [2.43, 5.2, 10.12], [1.1, 10.43, 9.2], [4.59, 5.64, 2.04]], "N": [[0.87, 9.49, 5.67], [1.0, 5.75, 8.68], [0.54, 3.42, 7.77], [10.43, 1.9, 5.78], [5.86, 3.21, 8.09], [9.31, 3.7, 1.74], [3.87, 7.39, 2.04], [3.12, 4.76, 1.26], [0.57, 10.37, 2.98], [3.42, 4.33, 8.72], [2.0, 7.1, 0.25], [6.6, 9.31, 5.28], [4.13, 2.22, 0.39], [4.85, 7.79, 4.7], [8.73, 9.45, 1.77], [3.17, 9.49, 4.05], [2.31, 4.14, 5.43], [3.83, 2.82, 3.21], [9.12, 4.07, 9.65], [6.66, 5.6, 8.99], [4.12, 9.47, 6.72], [7.24, 7.74, 0.25], [0.6, 5.09, 2.71], [7.57, 6.65, 5.75], [1.9, 7.06, 3.82]], "O": [[5.12, 3.78, 5.5], [8.67, 0.16, 4.16], [9.66, 7.81, 9.61], [9.11, 6.6, 1.79], [2.19, 0.2, 7.7], [6.05, 5.51, 1.14], [5.11, 0.44, 4.29], [8.64, 10.33, 6.68], [5.13, 6.4, 7.14], [8.64, 5.07, 3.9], [3.89, 9.46, 0.02], [9.15, 1.46, 0.49], [4.22, 5.39, 3.73], [4.38, 0.77, 9.06], [1.63, 2.34, 1.77], [8.9, 4.3, 6.43], [10.38, 0.3, 8.22], [8.29, 10.07, 9.73], [7.37, 8.24, 8.19], [2.25, 1.13, 4.61], [1.42, 8.75, 8.67], [4.65, 7.02, 10.12], [4.09, 1.62, 6.67], [8.56, 2.23, 7.9], [2.42, 7.31, 6.57], [7.08, 2.92, 10.53], [6.93, 1.4, 5.89], [10.47, 6.16, 5.39], [1.0, 4.06, 10.52], [7.06, 7.62, 3.08], [0.16, 10.2, 0.23], [9.65, 8.33, 3.99], [2.1, 0.7, 10.33], [3.18, 0.35, 1.85]], "Si": [[3.95, 3.98, 4.45], [8.61, 3.07, 0.37], [9.45, 5.18, 2.51], [8.16, 8.33, 9.56], [1.65, 10.22, 4.29], [0.06, 4.36, 9.15], [3.81, 0.33, 7.55], [3.28, 3.06, 1.61], [6.2, 6.42, 10.43], [3.58, 7.9, 0.42], [7.61, 0.04, 5.4], [8.84, 5.57, 5.4], [9.2, 10.48, 0.5], [4.85, 9.63, 5.03], [3.44, 7.86, 3.62], [6.69, 7.73, 4.67], [9.59, 9.77, 3.25], [8.02, 7.83, 1.78], [9.75, 2.94, 6.95], [3.68, 0.53, 0.15]]}}, "density": {"method": "The volume that VASP's r²SCAN+rVV10 gave after the learned potential's quench.", "known_error": "It was 4% from the measured density (root mean square) in 45 oxide glasses and dense films.", "g_per_cm3": 2.81}, "thermal_conductivity": {"method": "Calculated by the harmonic theory of Allen and Feldman, in r²SCAN+rVV10 without spin, by our plane-wave PAW DFT code. That relaxed the cell's atoms again at its volume, to 0.003 eV/Å, and found its force constants by perturbation theory, at 500 eV and Γ. They were interpolated to 4×4×4 wavevectors, with the long-ranged forces of the Born charges. A mode's diffusivity sums its couplings to the others by the heat flux, and we gave that sum's delta function a Gaussian's standard deviation of 1.7 meV, which is four spacings of the lower half of the modes. The modes have Bose–Einstein statistics, and the structure is frozen at every temperature. Anharmonicity, the long free paths of sound waves, any electrons' heat and a film's interfaces are left out.", "known_error": "It usually reads low, and it failed its check on films. For about 55 bulk oxide glasses at room temperature, it gave a median 0.8 of the measured value, and 0.65 to 1.1 for eight in ten. About a quarter of those were measured as diffusivities, which we multiplied by our own heat capacities. For 19 oxide and nitride films the median was 0.8 too, but that range was 0.5 to 1.6, and it predicted the changes between one laboratory's films no better than assuming none. In–Zn and In–Ga–Zn oxides read 0.45 to 0.75, and no oxide of Hf or Zr could be checked. Other temperatures are nearly unchecked, and the cold values can be much lower still, as Si₃N₄'s was at 100 K.", "at_300_k_w_per_m_k": 1.19, "along_x_y_and_z_at_300_k_w_per_m_k": [1.06, 1.28, 1.23], "by_temperature_w_per_m_k": {"100 K": 0.475, "150 K": 0.733, "200 K": 0.931, "250 K": 1.08, "300 K": 1.19, "400 K": 1.34, "500 K": 1.43, "600 K": 1.48}}, "dielectric_response": {"method": "Perturbation theory in r²SCAN+rVV10 by our DFT code, on a shifted 2×2×2 mesh, with the ions' part from the harmonic modes at Γ. One soft mode can dominate that part in a cell.", "known_error": "These weren't themselves checked against measurements. In 356 oxide cells both constants were a median 2% above those of a method in VASP, whose static constant erred by about 25% against measured oxides. That one was 1.6 to 1.8 times too high for five of nine films with much La or Zr, and only 0.4 to 0.6 of the four highest measured constants, those of Nb₂O₅, SrTa₂O₆, LaLuO₃ and a bismuth borate.", "electronic_dielectric_constant": 3.1, "static_dielectric_constant": 7.12, "mean_born_charges_e": {"Al": 2.64, "N": -2.22, "O": -1.88, "Si": 3.2}}, "run_times": ["r²SCAN+rVV10 relaxation, perturbation theory with a field and Allen–Feldman sums in our DFT code (100 atoms): 372 s on 16 vCPUs (AMD EPYC)."]}